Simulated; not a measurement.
{"conductor": "WSi2 (C11b)", "boundary": "(312) twin boundary", "disorientation_deg": 47, "series": ["The resistance of grain boundaries in WSi2 (C11b): twins by 180° about the boundary's normal", "The resistance of the (312) twin boundary in C11b conductors"], "method": "Landauer transmission at zero bias between two semi-infinite perfect crystals, from plane-wave PAW DFT in our DFT code, in r²SCAN, PBEsol, LAK (the meta-GGA of Lebeda, Aschebrock and Kümmel) and PBEsol+SOC (with spin–orbit coupling), all on one structure. The junction's potential comes from a slab of 210 atoms, with about 25 Å or more of each crystal, k-points that span 38 Å or more, a Gaussian smearing of 0.1 eV and no search for lower electronic states. In r²SCAN, PBEsol and LAK the program then solved that slab again with Fermi–Dirac occupations at 300 K, on k-points that it chose for an error of 1% in the resistance (226 inequivalent ones in r²SCAN, where the table of runs counts the first run's). Each crystal's potential comes from a bulk run of its own. The plane waves fade out smoothly around 330 eV in r²SCAN, 330 eV in PBEsol, 570 eV in LAK and 330 eV in PBEsol+SOC. The conductance per area, G, is averaged over the electrons' energies at 300 K, with the atoms at rest, and is summed over 1,796 inequivalent k-points in r²SCAN, which the program refined. With G₁ and G₂ the perfect crystals' ballistic conductances, the specific resistance is 1/G − (1/G₁ + 1/G₂)/2, a formula that takes the arriving electrons' directions to be randomised. 1 fΩ m² is 10⁻¹⁵ Ω m². In PBEsol+SOC we left out the program's second self-consistent run, at 300 K and on refined k-points.", "structure_found_by": "The clean boundary is flat, ordered and at 0 K. 2,641 trials on interatomic potentials, ranked by the learned potential PET-MAD, proposed its forms, at the crystal's own composition. r²SCAN relaxed the best in a periodic bicrystal, whose boundaries are about 13 Å apart, and this is the lowest that ended soundly, or the simplest that ties with it. It was then set between two perfect crystals at r²SCAN's lattice, which were held at the offset of that bicrystal's grains, and r²SCAN relaxed the 19 Å between them again, in a slab with about 7 Å or more of each.", "tests": "On 15 ordered grain boundaries in 11 conductors, 25 Å of each crystal in the slab changed the resistance by at most 0.5%. Relaxing a region about 10 Å thicker around each of those boundaries changed its resistance by at most 2%. As a second code, SIESTA with TBtrans repeated 200 of our smaller ordered boundaries in PBEsol, on the same structures and by the same formula. Of those, 95 had a guest, and 183 were drawn at random. It gave no result on 2 more. Our DFT code's whole resistance differed from SIESTA's by a median 1.3%, and by at most 20%.", "lab_check": "We found no usable measurement of the resistance of a boundary or fault in such a compound. On elemental metals' clean boundaries this method missed its lab check, as in earlier studies, since real polycrystals resisted up to several times as much.", "doubts": ["Some of these results are doubtful; see the notes after them."], "results": {"r²SCAN": {"specific_resistance_fOhm_m2": 5.41, "conductance_per_fOhm_m2": 0.07957, "perfect_crystal's_ballistic_conductance_per_fOhm_m2": 0.14, "percent_of_channels_reflected": 43.0, "program's_estimate_of_the_k_sum's_error_in_the_conductance_percent": 0.6}, "PBEsol": {"specific_resistance_fOhm_m2": 6.11, "conductance_per_fOhm_m2": 0.0778, "perfect_crystal's_ballistic_conductance_per_fOhm_m2": 0.148, "percent_of_channels_reflected": 47.5, "program's_estimate_of_the_k_sum's_error_in_the_conductance_percent": 0.6}, "LAK": {"specific_resistance_fOhm_m2": 5.12, "conductance_per_fOhm_m2": 0.07995, "perfect_crystal's_ballistic_conductance_per_fOhm_m2": 0.135, "percent_of_channels_reflected": 40.9, "program's_estimate_of_the_k_sum's_error_in_the_conductance_percent": 0.6}, "PBEsol+SOC": {"specific_resistance_fOhm_m2": 7.03, "conductance_per_fOhm_m2": 0.07122, "perfect_crystal's_ballistic_conductance_per_fOhm_m2": 0.143, "percent_of_channels_reflected": 50.1, "program's_estimate_of_the_k_sum's_error_in_the_conductance_percent": 0.9}}, "range_across_methods_as_percent_of_their_mean": 32.4, "resistivity_that_one_such_boundary_across_a_line_every_10_nm_would_add_uOhm_cm": {"r²SCAN": 54.1, "PBEsol": 61.1, "LAK": 51.2, "PBEsol+SOC": 70.3}, "copper_calculated_likewise": {"boundary": "Σ5 (210)[001] symmetric tilt boundary", "specific_resistance_fOhm_m2": {"r²SCAN": 0.142, "PBEsol": 0.14, "LAK": 0.146}, "this_boundary's_over_that": {"r²SCAN": 38, "PBEsol": 44, "LAK": 35}}, "the_boundary": {"about": "In r²SCAN, for the clean boundary in the periodic bicrystal. A bond joins unlike atoms within 3.27 Å. An atom is disturbed if its neighbours lie, as a root mean square, over a tenth of the shortest bond from their places in either grain.", "lattice_constants_A": [3.212, 3.212, 7.804], "energy_J_m2": 2.113, "excess_volume_A3_per_A2": 0.36, "repeat's_area_A2": 40.9, "the_boundary's_plane_is": "a glide plane", "disturbed_atoms_per_nm2": 44.0, "net_bonds_missing_per_nm2": 14.7, "shortest_distances_A": {"bicrystal": {"Si–Si": 2.44, "Si–W": 2.43, "W–W": 3.11}, "bulk": {"Si–Si": 2.58, "Si–W": 2.61, "W–W": 3.21}}}, "its_electrons": {"method": "r²SCAN", "percent_reflected_at_0.15_eV_below_the_Fermi_level_at_it_and_0.15_eV_above": [71, 42, 53], "least_and_most_Bader_charge_e": {"between_the_crystals": {"W": [0.03, 0.23], "Si": [-0.15, 0.0]}, "in_the_lower_crystal": {"Si": -0.04, "W": 0.08}}}, "structure": {"repeat_in_the_plane_A": [[4.5146, 0.0, 0.0], [-0.0547, 9.07, 0.0]], "lower_crystal": {"fills_the_heights_below_A": 3.459, "vectors_A": [[-4.5146, 0.0, 0.0], [0.0547, -9.07, 0.0], [-1.1423, 2.8361, 0.9828]], "atoms_A": [["W", 2.216, 6.802, 6.57], ["Si", -0.042, 5.665, 7.228], ["Si", -2.27, 4.542, 7.878]]}, "atoms_between_A": [["W", 1.071, 7.365, 3.616], ["Si", 2.239, 2.267, 3.946], ["Si", 3.33, 6.228, 4.28], ["W", 4.499, 1.13, 4.603], ["Si", 1.096, 5.102, 4.929], ["Si", 2.242, -0.006, 5.268], ["W", 3.352, 3.964, 5.575], ["Si", -0.049, 7.939, 5.916], ["Si", 1.097, 2.828, 6.25], ["W", 2.205, 6.806, 6.547], ["Si", 3.382, 1.704, 6.904], ["Si", 4.463, 5.671, 7.234], ["W", 1.128, 0.565, 7.557], ["Si", 2.235, 4.532, 7.861], ["Si", 3.323, 8.504, 8.226], ["W", -0.022, 3.402, 8.514], ["Si", 1.091, 7.364, 8.866], ["Si", 2.228, 2.287, 9.201], ["W", 3.349, 6.241, 9.461], ["Si", 0.013, 1.115, 9.879], ["Si", 1.097, 5.114, 10.146], ["W", 2.206, 9.058, 10.508], ["Si", 3.33, 4.037, 10.842], ["Si", 4.433, 7.879, 11.123], ["W", 1.069, 2.867, 11.432], ["Si", 3.324, 1.844, 11.921], ["Si", 2.139, 6.908, 12.051], ["W", 4.442, 5.698, 12.328], ["Si", 2.065, 4.603, 13.086], ["Si", 2.092, 0.068, 13.195], ["W", 4.469, 1.163, 13.953], ["Si", 2.167, 2.373, 14.23], ["Si", 3.296, 6.379, 14.36], ["W", 1.042, 7.402, 14.849], ["Si", 4.461, 3.344, 15.158], ["Si", 3.303, 8.572, 15.439], ["W", 2.233, 4.523, 15.773], ["Si", 1.125, 0.579, 16.134], ["Si", -0.015, 5.65, 16.402], ["W", 3.376, 1.706, 16.82], ["Si", 2.2, 6.822, 17.079], ["Si", 1.118, 2.829, 17.415], ["W", -0.049, 7.937, 17.767], ["Si", 3.351, 3.969, 18.055], ["Si", 2.263, -0.003, 18.42], ["W", 1.1, 5.1, 18.724], ["Si", 4.491, 1.136, 19.047], ["Si", 3.355, 6.239, 19.377], ["W", 2.232, 2.271, 19.734], ["Si", 1.069, 7.363, 20.03], ["Si", -0.021, 3.404, 20.364], ["W", 3.325, 8.499, 20.706], ["Si", 2.215, 4.529, 21.013], ["Si", 1.123, 0.567, 21.352], ["W", 4.471, 5.665, 21.678], ["Si", 3.357, 1.693, 22.001], ["Si", 2.212, 6.802, 22.335], ["W", 1.098, 2.83, 22.665]], "upper_crystal": {"fills_the_heights_above_A": 22.822, "vectors_A": [[4.5146, 0.0, 0.0], [-0.0547, 9.07, 0.0], [1.1423, -2.8361, 0.9828]], "atoms_A": [["W", 2.244, 2.267, 19.711], ["Si", 4.502, 3.405, 20.369], ["Si", 6.73, 4.528, 21.018]]}}, "notes_on_the_results": {"doubts": ["In r²SCAN, PBEsol, LAK and PBEsol+SOC: a crystal has few channels. "]}, "run_times": ["r²SCAN relaxation between two leads, in our DFT code (100 atoms): 13 s on one H200.", "r²SCAN transmission in our DFT code (210 atoms): 499 s on one H200.", "PBEsol transmission in our DFT code (210 atoms): 466 s on one H200.", "LAK transmission in our DFT code (210 atoms): 3,158 s on one H100.", "transmission in our DFT code, with no result as it passed its time limit: 7,204 s on one H200.", "PBEsol+SOC transmission in our DFT code, in which at least one calculation stopped for want of memory: 921 s on 32 vCPUs (AMD EPYC).", "PBEsol+SOC transmission in our DFT code (210 atoms): 1,020 s on one H200."]}